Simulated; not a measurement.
{"formula": "Eu5Nb4O15", "space_group": "P-3m1", "property": "band gap", "method": {"name": "HSE06, without phonons or spin–orbit coupling", "program": "our DFT code", "known_error": "In our tests on three rock-salt chalcogenides of divalent europium, HSE06's gap was 1 to 1.5 eV narrower than the measured one, and we have no test on its other compounds."}, "notes": ["With divalent europium this gap depends on the code: VASP's is usually about 0.3 eV narrower than our DFT code's.", "HSE06 with spin–orbit coupling isn't set up here for magnets.", "The remaining notes are on the crystal's structure and ground state.", "r²SCAN can make the volume of a compound of divalent Eu 5% too small.", "r²SCAN can choose the wrong magnetic order in a metal."], "caution": "The crystal's structure or ground state is in some doubt; see the notes after the results.", "values": {"band_gap_eV": 0.71, "gap_type": "direct", "valence_top_at": "Γ", "conduction_bottom_at": "Γ", "least_direct_gap_eV": 0.71, "band_gap_with_spin_orbit_eV": null}, "structure": {"cell": {"a": 5.639, "c": 11.418}, "sites": [["Eu", "1a", 0, 0, 0], ["Eu", "2d", "1/3", "2/3", 0.2238], ["Eu", "2d", "1/3", "2/3", 0.5614], ["Nb", "2c", 0, 0, 0.32], ["Nb", "2d", "1/3", "2/3", 0.8954], ["O", "3e", 0.5, 0, 0], ["O", "6i", 0.1641, 0.8359, 0.8037], ["O", "6i", 0.1709, 0.8291, 0.3942]], "relaxed_in": "r²SCAN", "starting_structure": "a calculated one from the Materials Project"}, "ground_state": {"method": "r²SCAN", "program": "our DFT code", "energy_above_hull_meV_per_atom": 16, "band_gap_eV": 0.0, "magnetic_order": "ferrimagnetic", "kind_of_order_is_decided_in_this_method": false}, "notes_on_the_results": {"notes": ["Both edges belong to the majority spin.", "The valence bands are as high at M, to within 0.01 eV.", "The structure was relaxed as a metal's, since r²SCAN leaves it no gap.", "The remaining notes are on the crystal's structure and ground state.", "The magnetic order is undecided, since the lowest states are too close to rank with confidence.", "r²SCAN puts europium's filled 4f states too high, which often closes a gap, and then makes its magnetic order unreliable. In that functional the crystal's electrons nearly fill whole bands, so the real one may well be a semiconductor."]}, "run_times": {"this_property": ["Our DFT code, HSE06 single point with band energies, 2 runs (24 atoms, 75 k-points, spin-polarised): 2.4 min (bands at 4 k-points) and 2.7 min (bands at 6 k-points) on 16 vCPUs (AMD EPYC).", "Our DFT code, PBEsol+U single point (24 atoms, 9 k-points, spin-polarised): 12 s on 4 vCPUs (AMD EPYC).", "Our DFT code, HSE06 single point (24 atoms, 75 k-points, spin-polarised): 6.8 min on 16 vCPUs (AMD EPYC).", "Together these used 3.2 vCPU-hours."]}}